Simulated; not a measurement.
{"material": "amorphous Si₆₄Al₃₆ oxynitride with 8% N", "family": "silicate glasses and oxynitrides", "design": {"base": "Si", "second": "Al", "second_percent": 36, "third": null, "third_percent": 0, "fourth": null, "fourth_percent": 0, "nitrogen": 8}, "nominal_atomic_percent": {"Al": 13.09, "N": 5.09, "O": 58.55, "Si": 23.27}, "method": "The learned potential PET-MAD-S 1.6 cooled 6 melts of about 99 atoms (starting temperature 3900 to 4200 K) at 87 to 92 K/ps, with its pressure corrected to DFT's, to 45% of their starting temperature, and then to 300 K in a few ps. r²SCAN+rVV10 then relaxed each glass's atoms and volume at 0 K. Springs kept the hot anions from pairing. So fast a quench leaves more disorder than a real glass has, and the composition may really crystallise or unmix. VASP then calculated the cells in r²SCAN+rVV10 at one k-point, without spin. A cell counts as relaxed if no force is over 0.15 eV/Å. A learned potential proposes how the ions follow a strain or a field, and directions in which it slides are pinned. That can leave one cell's modulus a fifth too high. The moduli are Voigt's averages, an upper bound. Neighbours are counted within 1.32 times the cation's usual distance to its three nearest anions, and their means are over the cations. The mean bond length averages each kind of bond's median. The formation energy is from the elements' crystals and molecules, whose runs had their own cutoff and k-meshes, with no correction. The electrons' responses are plain r²SCAN's. The spectrum is of independent electrons on a finer mesh, with the empty bands raised by HSE06's shift. Tauc's line is fitted where α is 30,000 to 200,000 per cm, and no gap is given where it ends well below the cells' lowest transitions. The index is at 633 nm, from ε∞ in a finite field, with that spectrum's dispersion.", "check_against_measurements": {"summary": "Against measurements on dense films and bulk glasses of oxides and oxynitrides, this method's mean error, and its root-mean-square error in a change, were: density 1% low and 5% (45 cases); Young's modulus 18% low and 21% (29 cases); index 1% high and 3% (34 cases); dielectric constant κ 3% low and 37% (76 cases); Tauc gap 13% low and 23% (31 cases, and 1 with no value). Over amorphous materials of all sorts, they were 1% high and 2% for 50 bond lengths, and 1% high and 13% for 53 coordination numbers. No formation energy or thermal conductivity was compared.", "properties": {"density": {"bar": "met", "least_change_taken_as_resolved": "12%"}, "Young's modulus": {"bar": "missed, with an error in a change of 21% (23% among films), against a bar of 11% and 64% for predicting no change", "least_change_taken_as_resolved": "26%"}, "refractive index": {"bar": "missed, with an error in a change of 4.1% among films, against a bar of 3.5% and 19% for predicting no change", "least_change_taken_as_resolved": "7%"}, "dielectric constant κ": {"bar": "missed, with an error in a change of 37% (45% among films), against a bar of 15% and 90% for predicting no change", "least_change_taken_as_resolved": "57%"}, "Tauc gap": {"bar": "missed, with an error in a change of 23%, against a bar of 9% and 39% for predicting no change", "least_change_taken_as_resolved": "26%"}, "mean bond length": {"bar": "missed, with an error in a change of 2.7% among films, against a bar of 2% and 22% for predicting no change", "least_change_taken_as_resolved": "4%"}, "mean coordination number": {"bar": "missed, with an error in a change of 13% (15% among films), against a bar of 10% and 69% for predicting no change", "least_change_taken_as_resolved": "17%"}}}, "density_g_per_cm3": {"mean": 2.588, "standard_error": 0.08, "cells": 6}, "youngs_modulus_gpa": {"mean": 98.036, "standard_error": 8.523, "cells": 5}, "refractive_index": {"mean": 1.594, "standard_error": 0.009, "cells": 4}, "static_dielectric_constant": {"mean": 5.666, "standard_error": 0.149, "cells": 4}, "tauc_gap_ev": {"mean": 6.248, "standard_error": 0.096, "cells": 4}, "mean_coordination": {"mean": 4.12, "standard_error": 0.033, "cells": 6}, "mean_bond_length_angstrom": {"mean": 1.699, "standard_error": 0.006, "cells": 6}, "formation_energy_ev_per_atom": {"mean": -2.845, "standard_error": 0.006, "cells": 6}, "reuss_lower_bound_on_youngs_modulus_gpa": 89.538, "neighbours": {"Al": {"N": {"number": 0.359, "median_distance_angstrom": 1.865}, "O": {"number": 3.962, "median_distance_angstrom": 1.802}}, "N": {"Al": {"number": 0.933, "median_distance_angstrom": 1.865}, "Si": {"number": 2.167, "median_distance_angstrom": 1.713}}, "O": {"Al": {"number": 0.888, "median_distance_angstrom": 1.802}, "Si": {"number": 1.402, "median_distance_angstrom": 1.622}}, "Si": {"N": {"number": 0.471, "median_distance_angstrom": 1.713}, "O": {"number": 3.536, "median_distance_angstrom": 1.622}}}, "spectrum": {"note": "Near and below the gap it includes the defect states that so fast a quench leaves.", "photon_energy_ev": [5.2, 5.7, 6.2, 6.7, 7.2, 7.7, 8.2, 8.7, 9.2], "epsilon_2": [0.001, 0.008, 0.026, 0.088, 0.173, 0.303, 0.503, 0.785, 1.029]}, "notes_on_the_results": {"remarks": ["Cell 6 gave no elastic constants. They came out unstable, which this method's noise can cause.", "HSE06's highest filled and lowest empty levels at Γ, which may be a defect's, lie 5.67, 5.40, 5.26, 4.84 eV apart in the cells. It puts the six levels on each side of the gap 1.06 eV further apart, on average, than r²SCAN does.", "Tauc's line is fitted to the cells' mean r²SCAN spectrum of independent electrons, raised by that much, where α is 30,000 to 200,000 cm⁻¹. α first reaches 10,000 cm⁻¹ at 6.45 eV and 100,000 cm⁻¹ at 8.10 eV.", "The cells' own indices are 1.567, 1.606, 1.605, 1.599, and those cells' mean density is 2.660 g/cm³."]}, "run_times": ["melt and quench on the learned potential PET-MAD-S 1.6 (with VASP's single points, to correct its pressure), 6 runs (99 atoms): 6,602 to 10,008 s each on 4 vCPUs (AMD EPYC).", "r²SCAN+rVV10 relaxation in VASP, 6 runs (99 atoms): 216 to 898 s each on 16 vCPUs (AMD EPYC, Intel Xeon).", "r²SCAN response to a field in VASP, 4 runs (99 atoms): 564 to 1,256 s each on 16 vCPUs (AMD EPYC, Intel Xeon).", "r²SCAN+rVV10 force constants in VASP, 4 runs (99 atoms): 355 to 768 s each on 16 vCPUs (AMD EPYC, Intel Xeon).", "r²SCAN+rVV10 elastic constants in VASP, 5 runs (99 atoms): 585 to 1,316 s each on 16 vCPUs (AMD EPYC, Intel Xeon).", "HSE06 levels in VASP, 4 runs (99 atoms): 80 to 131 s each on 16 vCPUs (AMD EPYC, Intel Xeon).", "r²SCAN optical spectrum in VASP, 4 runs (99 atoms): 313 to 477 s each on 16 vCPUs (Intel Xeon).", "r²SCAN+rVV10 elastic constants in VASP, with no result: 603 s on 16 vCPUs (Intel Xeon)."]}